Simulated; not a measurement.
{"subject": "3C-SiC with Bi on 0.926% of the Si sites (4.5×10²⁰ cm⁻³)", "series": ["Dopants on 0.926% of the Si sites of 3C-SiC (4.5×10²⁰ cm⁻³)", "Bi on Si in 3C-SiC"], "host": {"name": "3C-SiC", "space_group": "F-43m", "conventional_vectors_ang": {"a": [4.357, 0.0, 0.0], "b": [0.0, 0.0, 4.357], "c": [0.0, -4.357, 0.0]}, "about": "Its lattice was relaxed beforehand in our DFT code, with r²SCAN.", "conduction_edge_at": "X", "valence_edge_at": "Γ"}, "cell": {"about": "One neutral dopant in a periodic cell with the undoped lattice, so the dopants form an ordered array, all of them substitutional, with no pairs, clusters or compensating defects. It doesn't show whether so much can be dissolved, or how much of it would be active in a real sample. In particular, one neutral dopant can't form a negative DX centre by taking another's electron.", "formula": "Si107C108Bi", "nearest_dopants_apart_ang": 13.1, "vectors_ang": [[13.07, 0.0, 0.0], [0.0, 13.07, 0.0], [0.0, 0.0, 13.07]]}, "structure": {"method": "r²SCAN in VASP 6.6.1 (our patched build), on a k-mesh of 3×3×3, through Γ, with our own optimiser. PBEsol first relaxed 6 starts with no symmetry in a cell of 64 atoms: the dopant on its site, with its neighbours moved out or in, with a bond broken in either of two ways, and shaken. r²SCAN then relaxed the lowest few there, each with the symmetry that it nearly had, and the best once more with no symmetry and a bond stretched. The lowest, and up to three others that might be lower at this concentration, were then relaxed in this cell. A form with less symmetry is taken only if it's lower by about 0.03 eV. In r²SCAN, a dopant whose valence differs from the replaced atom's began with a moment, and unless one is given lost it, or was lower without it. A hybrid's own relaxation, which wasn't run, might trap a carrier that this leaves free.", "site": "Si site, beside 4 C", "point_group": "-43m", "keeps_the_site's_symmetry": true, "dopant's_move_ang": 0.0, "bonds_ang": ["C 2.141", "C 2.141", "C 2.141", "C 2.141"], "the_replaced_atom's_bonds_ang": ["C 1.887", "C 1.887", "C 1.887", "C 1.887"], "atoms_near_the_dopant_ang": ["Bi 0.000 0.000 0.000", "C -1.236 -1.236 1.236", "C -1.236 1.236 -1.236", "C 1.236 -1.236 -1.236", "C 1.236 1.236 1.236", "Si -0.001 2.234 2.234", "Si 0.001 2.234 -2.234", "Si 0.001 -2.234 2.234", "Si -0.001 -2.234 -2.234", "Si 2.234 -0.001 2.234", "Si 2.234 0.001 -2.234", "Si 2.234 2.234 -0.001", "Si 2.234 -2.234 0.001", "Si -2.234 0.001 2.234", "Si -2.234 -0.001 -2.234", "Si -2.234 2.234 0.001", "Si -2.234 -2.234 -0.001", "C 1.090 -1.090 3.269", "C 1.090 1.090 -3.269", "C 1.090 3.269 -1.090", "C 1.090 -3.269 1.090", "C 3.269 -1.090 1.090", "C 3.269 1.090 -1.090", "C -3.269 -1.090 -1.090", "C -3.269 1.090 1.090", "C -1.090 -1.090 -3.269", "C -1.090 1.090 3.269", "C -1.090 3.269 1.090", "C -1.090 -3.269 -1.090"]}, "lattice_strain": {"method": "r²SCAN in VASP 6.6.1 (our patched build): the doped cell's stress, less the undoped cell's and corrected for the plane waves' cutoff and the forces left on its atoms, over the host's stiffness. This is the strain that would free the cell, to first order, averaged over the dopant's orientations. It includes the free carriers' own effect. The bands below are at the undoped lattice, and the gap's further change is the undoped host's under this strain, in r²SCAN.", "known_error": "Against measured lattices, for 17 dopants in Si, Ge, diamond, GaAs, GaSb and two oxides, the median error in the strain over the dopants' density was 0.25 Å³, or 9%, with every sign right, which passed our check. In those oxides, Nb's in SrTiO₃ was 1% too large, and Sn's in In₂O₃ 37% too small. It has no layered host.", "mean_linear_strain_percent": 0.178, "linear_strain_over_the_dopants'_density_ang3": 3.98, "gap's_further_change_eV": 0.003}, "bands": {"method": "Each method is a self-consistent run in VASP 6.6.1 (our patched build) on the structure above, with a Gaussian smearing of 0.08 eV and no spin–orbit coupling. Our own script unfolds its orbitals by projecting them on the host's Bloch states. A doped cell's band edge is where most of the weight of the host's edge state has gone, so the dopant's own states may lie in the gap beyond it. Where the dopant splits degenerate states, an edge or valley is the mean of those that fold onto one k-point of the cell. Changes are from the same cell with no dopant, and an edge's own shift is against the mean potential at the cores of the host's atoms beyond the dopant's neighbours. A share on an atom is that of the weight within all the atoms' spheres. Carriers count as free where over half of their orbital (or 35%, if that gives a whole number of them) lies on the host's few states nearest the edge, or nearly all on its nearest dozen, and the edge itself holds some. Two filled orbitals that share one such state evenly count as one. The plane waves reach 430 eV, with the PAW files Bi_d_GW, C_GW and Si_GW. The undoped host's Fermi surface for that many carriers comes from fine k-meshes of its primitive cell, in the same method, at 0 K, and gives the rigid bands' values. The unfolded band's shift and slope at 2 pairs of k-points then give the values with the dopant, and those with the same carriers in a uniform background in its place. Those points lie away from the array's Bragg planes, on HSE06's surface for the nearest of 0.5, 1, 2 or 3 carriers in the cell. An ordered array also slows an orbital just by mixing in the host's states that it folds nearby, as a random alloy wouldn't. So the slope is divided by that which the same mixture of up to 14 of the nearest would have in the rigid bands. The Fermi level and the edges keep the array's repulsion between those states, except among nearly level ones, whose mean is taken. The optical mass is ne²/ε₀ωp², with ωp unscreened, so a measured plasma edge lies lower by about √ε∞. It has no enhancement by phonons. None of these functionals has the carriers' dynamical screening, which narrows a real doped crystal's gap, and only the hybrid has part of their exchange.", "known_error": "The masses missed our check against measured plasma energies: for 10 pairs of host and dopant, HSE06's median error was 32%, and the meta-GGAs' 19 to 34%. In HSE06, Mo in In₂O₃ got no mass, and counts as a miss. P in Ge was within 1%, Sn in In₂O₃ about 10% too light, C in GaAs 45% too heavy, and Nb in SrTiO₃ 65% too light. Two labs' masses for Al in ZnO themselves differ by a factor of 1.8. The rise of the absorption edge, or of the Fermi level over the valence edge, missed our check: for 10 donors in oxides and GaN, HSE06's was always above the measured one, by a median of 0.24 eV, or 82%, and the meta-GGAs' by 0.23 to 0.29 eV. It had the right order in 39 of the 41 pairs of one lab's samples that differ by over 0.05 eV. The gap's narrowing by carriers missed our check: for Si in β-Ga₂O₃ and Zn in GaAs, HSE06 gave only about 12% of that inferred from measurements, and the meta-GGAs about 5%. In our tests on F in ZnO and Al in Si, a cutoff of 620 eV with finer grids moved the meta-GGAs' change of gap, Fermi level and mass by at most 1%. For Al in 54 atoms of Si, a finer k-mesh moved HSE06's by 3%, 1% and under 1%. The array's shape matters. For 147 dopants in two shapes of cell, scaled to one concentration, r²SCAN's change of gap differed by a median of 0.012 eV (28% of it), and for one in ten by over 0.04 eV, or more than its own size. Between two shapes of cell, for 120 donors and acceptors in r²SCAN, the dopant's effect on the Fermi level differed by a median of 0.006 eV (2% of its depth), and for one in ten by over 0.04 eV (9%). Its effect on the mass differed by under 4% of the mass for nine in ten.", "r²SCAN, a meta-GGA": {"k_mesh": "4×4×4, shifted off Γ", "spin": "It was run without spin.", "outcome": "Each dopant gives 1 free electron to the host's conduction band, or 4.5×10²⁰ cm⁻³.", "undoped_gap_eV": 1.72, "gap_change_eV": 0.004, "conduction_edge": {"shift_eV": -0.015, "weight_kept_percent": 99, "on_the_dopant_percent": 1.9}, "valence_edge": {"shift_eV": -0.019, "weight_kept_percent": 99, "on_the_dopant_percent": 0.3}, "free_electrons": {"with_the_dopant": {"fermi_level_above_the_conduction_edge_eV": 0.301, "fermi_level_above_the_valence_edge_eV": 2.025, "optical_mass_in_electron_masses": 0.328, "unscreened_plasma_energy_eV": 1.37}, "undoped_in_a_uniform_background": {"gap_change_eV": -0.004, "fermi_level_above_the_conduction_edge_eV": 0.305, "optical_mass_in_electron_masses": 0.326, "unscreened_plasma_energy_eV": 1.38}, "undoped_with_rigid_bands": {"fermi_level_above_the_conduction_edge_eV": 0.305, "optical_mass_in_electron_masses": 0.326, "unscreened_plasma_energy_eV": 1.38, "states_at_the_fermi_level_per_eV_cm3": 2.3e+21}, "rigid_bands'_change_with_spin_orbit_coupling": {"fermi_level's_depth_eV": -0.001, "optical_mass_percent": 0}}, "band_at_the_fermi_surface": {"slope_over_the_undoped_band's": 0.99, "at_each_pair_of_k_points": [0.99, 0.99], "with_only_the_seven_nearest_put_down_to_the_array": 0.99, "with_the_array's_own_slowing": 0.99, "weight_kept_percent": 99, "on_the_dopant_percent": 1.9, "mostly_in_its_shell": "d", "on_the_replaced_atom_when_undoped_percent": 0.6}}, "TASK, a meta-GGA made for band gaps": {"k_mesh": "4×4×4, shifted off Γ", "spin": "It was run without spin.", "outcome": "Each dopant gives 1 free electron to the host's conduction band, or 4.5×10²⁰ cm⁻³.", "undoped_gap_eV": 1.99, "gap_change_eV": -0.004, "conduction_edge": {"shift_eV": -0.023, "weight_kept_percent": 99, "on_the_dopant_percent": 1.9}, "valence_edge": {"shift_eV": -0.019, "weight_kept_percent": 99, "on_the_dopant_percent": 0.3}, "free_electrons": {"with_the_dopant": {"fermi_level_above_the_conduction_edge_eV": 0.321, "fermi_level_above_the_valence_edge_eV": 2.307, "optical_mass_in_electron_masses": 0.31, "unscreened_plasma_energy_eV": 1.41}, "undoped_in_a_uniform_background": {"gap_change_eV": -0.014, "fermi_level_above_the_conduction_edge_eV": 0.325, "optical_mass_in_electron_masses": 0.307, "unscreened_plasma_energy_eV": 1.42}, "undoped_with_rigid_bands": {"fermi_level_above_the_conduction_edge_eV": 0.324, "optical_mass_in_electron_masses": 0.307, "unscreened_plasma_energy_eV": 1.42, "states_at_the_fermi_level_per_eV_cm3": 2.2e+21}}, "band_at_the_fermi_surface": {"slope_over_the_undoped_band's": 0.99, "at_each_pair_of_k_points": [0.99, 0.99], "with_only_the_seven_nearest_put_down_to_the_array": 0.99, "with_the_array's_own_slowing": 0.99, "weight_kept_percent": 99, "on_the_dopant_percent": 1.8, "mostly_in_its_shell": "d", "on_the_replaced_atom_when_undoped_percent": 0.6}}, "LAK, a meta-GGA made for gaps and bonding": {"k_mesh": "4×4×4, shifted off Γ", "spin": "It was run without spin.", "outcome": "Each dopant gives 1 free electron to the host's conduction band, or 4.5×10²⁰ cm⁻³.", "undoped_gap_eV": 2.135, "gap_change_eV": -0.011, "conduction_edge": {"shift_eV": -0.029, "weight_kept_percent": 99, "on_the_dopant_percent": 1.9}, "valence_edge": {"shift_eV": -0.018, "weight_kept_percent": 99, "on_the_dopant_percent": 0.3}, "free_electrons": {"with_the_dopant": {"fermi_level_above_the_conduction_edge_eV": 0.293, "fermi_level_above_the_valence_edge_eV": 2.416, "optical_mass_in_electron_masses": 0.338, "unscreened_plasma_energy_eV": 1.35}, "undoped_in_a_uniform_background": {"gap_change_eV": -0.015, "fermi_level_above_the_conduction_edge_eV": 0.296, "optical_mass_in_electron_masses": 0.335, "unscreened_plasma_energy_eV": 1.36}, "undoped_with_rigid_bands": {"fermi_level_above_the_conduction_edge_eV": 0.295, "optical_mass_in_electron_masses": 0.336, "unscreened_plasma_energy_eV": 1.36, "states_at_the_fermi_level_per_eV_cm3": 2.4e+21}}, "band_at_the_fermi_surface": {"slope_over_the_undoped_band's": 0.99, "at_each_pair_of_k_points": [0.99, 0.99], "with_only_the_seven_nearest_put_down_to_the_array": 0.99, "with_the_array's_own_slowing": 0.99, "weight_kept_percent": 99, "on_the_dopant_percent": 1.9, "mostly_in_its_shell": "d", "on_the_replaced_atom_when_undoped_percent": 0.7}}, "no_result": {"HSE06": "It wasn't run in this cell."}, "agreement": "The methods agree on the number of free carriers. At the undoped lattice the gap changes by no more than 0.01 eV in r²SCAN and TASK, and narrows in LAK. Against the rigid bands', the optical mass changes by no more than 8% in r²SCAN, TASK and LAK."}, "run_times": ["PBEsol relaxation of a doped cell in VASP, 6 runs (64 atoms): 138 to 316 s each on 8 vCPUs (AMD EPYC).", "r²SCAN relaxation of a doped cell in VASP (64 atoms): 486 s on 16 vCPUs (AMD EPYC).", "r²SCAN relaxation of a doped cell in VASP, 3 runs (64 to 216 atoms): 910 to 2,545 s each on 32 vCPUs (AMD EPYC).", "r²SCAN bands of the doped cell in VASP (216 atoms): 1,532 s on 32 vCPUs (AMD EPYC).", "r²SCAN stress of the doped cell in VASP (216 atoms): 976 s on 32 vCPUs (AMD EPYC).", "r²SCAN stress of the undoped cell in VASP (216 atoms): 1,620 s on 32 vCPUs (AMD EPYC).", "r²SCAN bands of the undoped cell in VASP (216 atoms): 1,321 s on 32 vCPUs (AMD EPYC).", "r²SCAN bands of the undoped cell with carriers in a uniform background in VASP (216 atoms): 1,504 s on 32 vCPUs (AMD EPYC).", "TASK bands of the doped cell in VASP (216 atoms): 1,949 s on 32 vCPUs (AMD EPYC).", "TASK bands of the undoped cell in VASP (216 atoms): 814 s on 32 vCPUs (AMD EPYC).", "TASK bands of the undoped cell with carriers in a uniform background in VASP (216 atoms): 1,778 s on 32 vCPUs (AMD EPYC).", "LAK bands of the doped cell in VASP (216 atoms): 1,150 s on 32 vCPUs (AMD EPYC).", "LAK bands of the undoped cell in VASP (216 atoms): 1,505 s on 32 vCPUs (AMD EPYC).", "LAK bands of the undoped cell with carriers in a uniform background in VASP (216 atoms): 1,696 s on 32 vCPUs (Intel Xeon)."]}